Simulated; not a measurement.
{"material": "amorphous Si₀.₇Al₀.₃O₁.₈₅ on GaAs", "family": "amorphous insulators on silicon, germanium and other cubic channels", "design": {"channel": "GaAs", "host": "Si", "guest": "Al", "share": 0.3, "nitrogen": 0}, "what": "one periodic stack of amorphous Si₀.₇Al₀.₃O₁.₈₅ and GaAs(001), with two interfaces", "formula": "Al16Ga48As40O110Si37", "method": "A stack is periodic, with two abrupt interfaces on GaAs(001), and has no native oxide, interlayer, hydrogen or fixed charge. Both of the channel's faces end in Ga. The insulator has just enough extra anions to take the electrons of the faces' cut bonds. The insulator was melted and quenched between the faces by the learned potential PET-MAD, with every mass set to 25 u, under restraints that keep the channel whole, its back bonds free of anions, the anions apart and the film unpolarised. Then r²SCAN relaxed it for up to about eight steps at one k-point, with the channel's inner planes held, and lined up the two sides by the potentials at their atoms. The insulator's edges are medians over 6 cells of the glass alone, which PET-MAD quenched and r²SCAN relaxed. They are from PBE0 with 1/ε∞ of exact exchange, in one snapshot of PET-MAD's zero-point and 300 K vibrations. The channel's edges are HSE06's at r²SCAN's lattice, with the valence edge raised as spin–orbit coupling raises r²SCAN's. The code is our DFT code, but for the channel's lattice and spin–orbit shift and the glass's ε∞, which are VASP's.", "check_against_measurements": {"summary": "This method failed its check, against internal photoemission from one group on 12 channels and photoemission from seven groups on silicon. Between channels, a change in the insulator's conduction edge over the channel's valence edge was 0.68 eV off (root mean square), where 0.5 was allowed and predicting no change gives 0.70. A change of insulator was 0.69 eV off for electrons, against 0.64, and 0.87 for holes, against 0.92. Without silica, both were about twice as far off as predicting no change. Against internal photoemission, the conduction edges of insulators other than silica lay 0.5 eV too low on silicon, on average, and 0.5 eV too high on germanium. Barriers for holes were 0.7 eV too high on average, and Al₂O₃'s and HfO₂'s on silicon 0.9 to 2.3 eV too high. Nine of the alloy channels weren't compared, SiGe among them. The channel's gap, which the barrier for electrons subtracts, is unchecked, as are the density, the permittivity and the bonds.", "properties": {}}, "caveats": ["The potential feels no long-range field, and it sets where the ions near the interface end up, and so the interface's dipole. Melting eight pairs again in r²SCAN moved their mean barriers by up to 0.7 eV, and the standard errors leave that out.", "A stack has a gap if r²SCAN gives it over 0.3 eV at its one k-point. The others are averaged in, and the mean is unsound if they are the majority.", "By our own rule, a cell is partly crystallised if its cations' strongest Bragg peak is over half a perfect crystal's. Glassy ones have 0.15 to 0.4 of it, and some lie between.", "The hybrid's gaps of these glasses can miss those of real films by about 2 eV either way. Silica's is 9.9 eV against a measured 8.9 (Afanas'ev and Stesmans, 2000)."], "this_stack": {"electron_barrier_ev": 4.298, "hole_barrier_ev": 3.408, "r2scan_gap_at_one_k_point_ev": 0.124}, "mean_of_all_stacks": {"electron_barrier_ev": 3.763, "hole_barrier_ev": 3.944, "percent_with_a_gap": 90.0}, "partly_crystallised": false, "strongest_bragg_peak_of_the_cations": 0.18, "mean_atom_of_the_channel_faces": {"bonds_to_insulator_anions": 1.875, "bonds_to_insulator_cations": 0.062, "bonds_along_the_face": 0.125, "share_with_under_four_bonds": 0.125}, "largest_force_left_ev_angstrom": 0.06, "quench_ps": 13.8, "structure_from_learned_potential": {"lattice_angstrom": [[11.336, 0.0, 0.0], [0.0, 11.336, 0.0], [0.0, 0.0, 33.431]], "sites_fractional": [["Ga", 0.0216, 0.0317, 0.417], ["Ga", 0.1845, 0.1731, 0.4336], ["Ga", 0.0091, 0.5433, 0.4276], ["Ga", 0.2646, 0.757, 0.4276], ["Ga", 0.4734, 0.9922, 0.4133], ["Ga", 0.7588, 0.2391, 0.4138], ["Ga", 0.5112, 0.5336, 0.4296], ["Ga", 0.735, 0.7443, 0.4165], ["As", 0.125, 0.3796, 0.3915], ["As", 0.3596, 0.1406, 0.3818], ["As", 0.1327, 0.8747, 0.3819], ["As", 0.3758, 0.6274, 0.3816], ["As", 0.6263, 0.3896, 0.3855], ["As", 0.8821, 0.1241, 0.3716], ["As", 0.6206, 0.8794, 0.3763], ["As", 0.8806, 0.6374, 0.3786], ["Ga", 0.0088, 0.2645, 0.3402], ["Ga", 0.2526, 0.0014, 0.3395], ["Ga", 0.0072, 0.7604, 0.3384], ["Ga", 0.2479, 0.4934, 0.343], ["Ga", 0.5001, 0.2583, 0.3423], ["Ga", 0.7514, 0.9994, 0.3361], ["Ga", 0.4967, 0.7481, 0.3376], ["Ga", 0.7515, 0.5034, 0.34], ["As", 0.125, 0.125, 0.2967], ["As", 0.375, 0.375, 0.2967], ["As", 0.125, 0.625, 0.2967], ["As", 0.375, 0.875, 0.2967], ["As", 0.625, 0.125, 0.2967], ["As", 0.875, 0.375, 0.2967], ["As", 0.625, 0.625, 0.2967], ["As", 0.875, 0.875, 0.2967], ["Ga", 0.0, 0.0, 0.2543], ["Ga", 0.25, 0.25, 0.2543], ["Ga", 0.0, 0.5, 0.2543], ["Ga", 0.25, 0.75, 0.2543], ["Ga", 0.5, 0.0, 0.2543], ["Ga", 0.75, 0.25, 0.2543], ["Ga", 0.5, 0.5, 0.2543], ["Ga", 0.75, 0.75, 0.2543], ["As", 0.125, 0.375, 0.2119], ["As", 0.375, 0.125, 0.2119], ["As", 0.125, 0.875, 0.2119], ["As", 0.375, 0.625, 0.2119], ["As", 0.625, 0.375, 0.2119], ["As", 0.875, 0.125, 0.2119], ["As", 0.625, 0.875, 0.2119], ["As", 0.875, 0.625, 0.2119], ["Ga", 0.0, 0.25, 0.1696], ["Ga", 0.25, 0.0, 0.1696], ["Ga", 0.0, 0.75, 0.1696], ["Ga", 0.25, 0.5, 0.1696], ["Ga", 0.5, 0.25, 0.1696], ["Ga", 0.75, 0.0, 0.1696], ["Ga", 0.5, 0.75, 0.1696], ["Ga", 0.75, 0.5, 0.1696], ["As", 0.125, 0.125, 0.1272], ["As", 0.375, 0.375, 0.1272], ["As", 0.125, 0.625, 0.1272], ["As", 0.375, 0.875, 0.1272], ["As", 0.625, 0.125, 0.1272], ["As", 0.875, 0.375, 0.1272], ["As", 0.625, 0.625, 0.1272], ["As", 0.875, 0.875, 0.1272], ["Ga", 0.009, 0.9911, 0.0843], ["Ga", 0.258, 0.2453, 0.085], ["Ga", 0.0019, 0.4994, 0.0839], ["Ga", 0.2499, 0.7481, 0.0824], ["Ga", 0.4981, 0.0012, 0.0854], ["Ga", 0.7537, 0.2495, 0.0847], ["Ga", 0.5039, 0.4952, 0.0839], ["Ga", 0.7567, 0.7463, 0.0876], ["As", 0.1363, 0.3687, 0.0419], ["As", 0.3844, 0.1265, 0.0403], ["As", 0.1216, 0.8636, 0.0375], ["As", 0.3868, 0.6261, 0.0401], ["As", 0.6309, 0.3697, 0.0413], ["As", 0.8925, 0.1287, 0.0438], ["As", 0.6262, 0.8672, 0.0474], ["As", 0.8797, 0.6305, 0.0446], ["Ga", 0.0394, 0.2258, 0.9982], ["Ga", 0.2566, 0.995, 0.0017], ["Ga", 0.9973, 0.7225, 0.9908], ["Ga", 0.2852, 0.4714, 0.0027], ["Ga", 0.5085, 0.2531, 0.9949], ["Ga", 0.7553, 0.9978, 0.0137], ["Ga", 0.5465, 0.7248, 0.9998], ["Ga", 0.7432, 0.5193, 0.0038], ["O", 0.3579, 0.9819, 0.6532], ["O", 0.2961, 0.7301, 0.9374], ["O", 0.7454, 0.035, 0.4915], ["Al", 0.4044, 0.9018, 0.6082], ["Si", 0.1463, 0.9004, 0.5567], ["Si", 0.854, 0.1323, 0.7427], ["O", 0.7928, 0.2127, 0.6414], ["O", 0.286, 0.4669, 0.8327], ["O", 0.6408, 0.1418, 0.4305], ["O", 0.1781, 0.2075, 0.7056], ["Si", 0.8709, 0.3719, 0.4807], ["Si", 0.8485, 0.5275, 0.7233], ["O", 0.9744, 0.6421, 0.5223], ["Al", 0.4266, 0.8725, 0.4873], ["O", 0.4186, 0.5887, 0.542], ["O", 0.7202, 0.8614, 0.6891], ["Si", 0.8902, 0.3685, 0.9405], ["O", 0.3462, 0.9728, 0.5164], ["O", 0.1645, 0.499, 0.6571], ["O", 0.613, 0.2946, 0.8755], ["Si", 0.2651, 0.0886, 0.5218], ["O", 0.1449, 0.7929, 0.5251], ["O", 0.403, 0.1791, 0.6946], ["Si", 0.3976, 0.4312, 0.9294], ["Al", 0.1535, 0.9155, 0.6362], ["Al", 0.5652, 0.1054, 0.6042], ["O", 0.7757, 0.2812, 0.9347], ["O", 0.5594, 0.4021, 0.5516], ["Al", 0.6597, 0.9949, 0.6986], ["O", 0.1538, 0.0745, 0.8934], ["O", 0.4451, 0.8542, 0.8066], ["O", 0.8961, 0.2565, 0.5734], ["Si", 0.9281, 0.9781, 0.806], ["O", 0.9281, 0.9451, 0.4495], ["Al", 0.2101, 0.922, 0.8876], ["O", 0.0912, 0.0421, 0.6573], ["Si", 0.9397, 0.3786, 0.8577], ["O", 0.7184, 0.9979, 0.9638], ["O", 0.587, 0.7574, 0.7426], ["O", 0.8631, 0.4552, 0.9768], ["O", 0.3529, 0.3422, 0.8958], ["O", 0.8217, 0.3944, 0.8309], ["O", 0.0454, 0.4385, 0.8347], ["Si", 0.6602, 0.7163, 0.4932], ["Si", 0.4483, 0.0484, 0.6821], ["O", 0.3374, 0.7258, 0.4805], ["O", 0.8398, 0.025, 0.5961], ["O", 0.0347, 0.0501, 0.8241], ["O", 0.2601, 0.2772, 0.6363], ["Si", 0.8481, 0.7492, 0.9056], ["Si", 0.2003, 0.6255, 0.9334], ["Si", 0.3437, 0.5929, 0.5012], ["O", 0.1119, 0.6275, 0.9707], ["O", 0.431, 0.2861, 0.8246], ["O", 0.0059, 0.292, 0.9514], ["Si", 0.3902, 0.8348, 0.936], ["Al", 0.1551, 0.5367, 0.8432], ["O", 0.9811, 0.3657, 0.512], ["O", 0.3692, 0.9387, 0.9672], ["Si", 0.0678, 0.1617, 0.6796], ["O", 0.9003, 0.763, 0.9512], ["O", 0.7174, 0.0979, 0.8928], ["O", 0.5969, 0.6712, 0.6689], ["O", 0.5482, 0.7878, 0.5065], ["O", 0.8475, 0.245, 0.7716], ["O", 0.53, 0.986, 0.4659], ["Si", 0.6625, 0.2245, 0.914], ["Si", 0.4627, 0.483, 0.5715], ["O", 0.5613, 0.2026, 0.9466], ["Al", 0.8914, 0.8882, 0.5788], ["O", 0.0983, 0.6687, 0.4543], ["O", 0.3447, 0.4, 0.5798], ["O", 0.796, 0.0089, 0.8235], ["O", 0.8698, 0.4962, 0.5683], ["O", 0.7594, 0.8076, 0.4697], ["O", 0.314, 0.3976, 0.7042], ["O", 0.1018, 0.7949, 0.7423], ["Si", 0.266, 0.5277, 0.6888], ["O", 0.5067, 0.7086, 0.8705], ["O", 0.6315, 0.6433, 0.4495], ["Si", 0.3152, 0.3353, 0.8475], ["Al", 0.6427, 0.2886, 0.5344], ["O", 0.9665, 0.2419, 0.8664], ["Si", 0.3475, 0.2635, 0.5935], ["O", 0.3761, 0.5995, 0.6723], ["Si", 0.8391, 0.9293, 0.4858], ["O", 0.1429, 0.9057, 0.9359], ["O", 0.2047, 0.5687, 0.5125], ["O", 0.2516, 0.9029, 0.5914], ["O", 0.0958, 0.6548, 0.8112], ["Al", 0.5843, 0.6495, 0.9133], ["O", 0.9494, 0.8371, 0.8088], ["O", 0.8538, 0.7377, 0.5838], ["O", 0.0794, 0.3991, 0.5817], ["O", 0.2537, 0.1685, 0.482], ["O", 0.3731, 0.89, 0.8883], ["O", 0.8589, 0.4365, 0.6859], ["O", 0.9769, 0.5538, 0.7409], ["O", 0.7333, 0.6673, 0.9037], ["Si", 0.9561, 0.3814, 0.5595], ["Si", 0.6713, 0.7343, 0.7045], ["O", 0.1442, 0.8392, 0.8527], ["O", 0.3655, 0.8858, 0.435], ["O", 0.2138, 0.2412, 0.8399], ["O", 0.1613, 0.6073, 0.889], ["O", 0.2769, 0.5051, 0.9464], ["O", 0.9427, 0.1798, 0.7052], ["O", 0.9117, 0.4426, 0.9002], ["O", 0.5984, 0.9184, 0.8613], ["Si", 0.2959, 0.2669, 0.687], ["O", 0.5095, 0.5402, 0.6123], ["Al", 0.0901, 0.1635, 0.8529], ["O", 0.4687, 0.2214, 0.611], ["O", 0.5029, 0.5163, 0.9193], ["O", 0.1837, 0.802, 0.6681], ["Si", 0.7707, 0.3573, 0.7885], ["O", 0.5681, 0.1859, 0.5055], ["O", 0.1448, 0.105, 0.9762], ["O", 0.6389, 0.613, 0.9776], ["O", 0.9174, 0.0165, 0.759], ["O", 0.7502, 0.3516, 0.5044], ["O", 0.4031, 0.3681, 0.9752], ["O", 0.2117, 0.6186, 0.7234], ["O", 0.6799, 0.1818, 0.5758], ["O", 0.7688, 0.4617, 0.7566], ["O", 0.5084, 0.9796, 0.7209], ["O", 0.9502, 0.0552, 0.9373], ["Al", 0.0769, 0.6515, 0.7579], ["Si", 0.214, 0.7742, 0.714], ["Si", 0.4857, 0.835, 0.8519], ["Si", 0.5666, 0.258, 0.8308], ["O", 0.7835, 0.6492, 0.7121], ["Si", 0.8119, 0.1639, 0.5967], ["O", 0.7365, 0.6418, 0.5245], ["O", 0.3371, 0.8208, 0.7294], ["O", 0.1377, 0.0269, 0.5346], ["Si", 0.0877, 0.0376, 0.9363], ["Al", 0.1309, 0.3802, 0.6284], ["O", 0.8201, 0.8844, 0.8927], ["O", 0.5934, 0.1181, 0.8263], ["Si", 0.4806, 0.6471, 0.6431], ["Si", 0.8584, 0.632, 0.5519], ["O", 0.4372, 0.7595, 0.6192], ["O", 0.0304, 0.276, 0.6504], ["Si", 0.6795, 0.0283, 0.8495], ["O", 0.8829, 0.2713, 0.4464], ["O", 0.5172, 0.7734, 0.9458], ["O", 0.0458, 0.8898, 0.5929], ["O", 0.8845, 0.4987, 0.4581], ["Si", 0.103, 0.6681, 0.5047], ["O", 0.7313, 0.1068, 0.7221], ["O", 0.2953, 0.1754, 0.5602], ["O", 0.6346, 0.3223, 0.7949], ["O", 0.5095, 0.9812, 0.5835], ["Al", 0.8134, 0.0018, 0.9243], ["Si", 0.6222, 0.0923, 0.4758], ["O", 0.4047, 0.5047, 0.4689], ["Al", 0.4676, 0.8458, 0.7543], ["O", 0.5773, 0.0625, 0.6578], ["Si", 0.0331, 0.763, 0.8391], ["Al", 0.8815, 0.2978, 0.6703], ["O", 0.8982, 0.8984, 0.5269], ["O", 0.9497, 0.7063, 0.8733]]}, "structure_after_r2scan": {"lattice_angstrom": [[11.336, 0.0, 0.0], [0.0, 11.336, 0.0], [0.0, 0.0, 33.431]], "sites_fractional": [["Ga", 0.0149, 0.0356, 0.421], ["Ga", 0.1847, 0.1702, 0.4359], ["Ga", 0.0022, 0.5398, 0.4293], ["Ga", 0.2585, 0.7522, 0.4305], ["Ga", 0.4687, 0.9862, 0.4158], ["Ga", 0.7554, 0.2318, 0.416], ["Ga", 0.507, 0.5286, 0.431], ["Ga", 0.7311, 0.7395, 0.4177], ["As", 0.1217, 0.3777, 0.3921], ["As", 0.3582, 0.1379, 0.3835], ["As", 0.1282, 0.8747, 0.3834], ["As", 0.3723, 0.6258, 0.3822], ["As", 0.6238, 0.3853, 0.3865], ["As", 0.8812, 0.121, 0.3716], ["As", 0.6176, 0.8765, 0.378], ["As", 0.877, 0.635, 0.3791], ["Ga", 0.0084, 0.263, 0.3407], ["Ga", 0.2509, 0.0004, 0.3407], ["Ga", 0.0055, 0.7587, 0.3395], ["Ga", 0.2452, 0.4913, 0.3437], ["Ga", 0.4987, 0.2551, 0.343], ["Ga", 0.7474, 0.9964, 0.3372], ["Ga", 0.495, 0.7463, 0.3385], ["Ga", 0.7491, 0.4999, 0.3408], ["As", 0.125, 0.125, 0.2967], ["As", 0.375, 0.375, 0.2967], ["As", 0.125, 0.625, 0.2967], ["As", 0.375, 0.875, 0.2967], ["As", 0.625, 0.125, 0.2967], ["As", 0.875, 0.375, 0.2967], ["As", 0.625, 0.625, 0.2967], ["As", 0.875, 0.875, 0.2967], ["Ga", 0.0, 0.0, 0.2543], ["Ga", 0.25, 0.25, 0.2543], ["Ga", 0.0, 0.5, 0.2543], ["Ga", 0.25, 0.75, 0.2543], ["Ga", 0.5, 0.0, 0.2543], ["Ga", 0.75, 0.25, 0.2543], ["Ga", 0.5, 0.5, 0.2543], ["Ga", 0.75, 0.75, 0.2543], ["As", 0.125, 0.375, 0.2119], ["As", 0.375, 0.125, 0.2119], ["As", 0.125, 0.875, 0.2119], ["As", 0.375, 0.625, 0.2119], ["As", 0.625, 0.375, 0.2119], ["As", 0.875, 0.125, 0.2119], ["As", 0.625, 0.875, 0.2119], ["As", 0.875, 0.625, 0.2119], ["Ga", 0.0, 0.25, 0.1696], ["Ga", 0.25, 0.0, 0.1696], ["Ga", 0.0, 0.75, 0.1696], ["Ga", 0.25, 0.5, 0.1696], ["Ga", 0.5, 0.25, 0.1696], ["Ga", 0.75, 0.0, 0.1696], ["Ga", 0.5, 0.75, 0.1696], ["Ga", 0.75, 0.5, 0.1696], ["As", 0.125, 0.125, 0.1272], ["As", 0.375, 0.375, 0.1272], ["As", 0.125, 0.625, 0.1272], ["As", 0.375, 0.875, 0.1272], ["As", 0.625, 0.125, 0.1272], ["As", 0.875, 0.375, 0.1272], ["As", 0.625, 0.625, 0.1272], ["As", 0.875, 0.875, 0.1272], ["Ga", 0.0074, 0.9914, 0.0841], ["Ga", 0.2564, 0.2456, 0.0847], ["Ga", 0.0022, 0.499, 0.0839], ["Ga", 0.2481, 0.7484, 0.0823], ["Ga", 0.4968, 0.0014, 0.0851], ["Ga", 0.7518, 0.2498, 0.0847], ["Ga", 0.502, 0.4963, 0.0838], ["Ga", 0.7545, 0.7474, 0.0872], ["As", 0.1325, 0.3678, 0.0416], ["As", 0.3792, 0.1236, 0.04], ["As", 0.1153, 0.8603, 0.0376], ["As", 0.384, 0.6267, 0.0399], ["As", 0.6254, 0.3672, 0.0417], ["As", 0.8879, 0.1281, 0.0437], ["As", 0.621, 0.8651, 0.0468], ["As", 0.877, 0.6283, 0.045], ["Ga", 0.0333, 0.2244, 0.9985], ["Ga", 0.25, 0.9905, 0.002], ["Ga", 0.9881, 0.7189, 0.9899], ["Ga", 0.2833, 0.4702, 0.0038], ["Ga", 0.5026, 0.2498, 0.9952], ["Ga", 0.7513, 0.9958, 0.0135], ["Ga", 0.5429, 0.7231, 0.9984], ["Ga", 0.7395, 0.5152, 0.0052], ["O", 0.35, 0.981, 0.6544], ["O", 0.2836, 0.7266, 0.9366], ["O", 0.7377, 0.0283, 0.4953], ["Al", 0.3932, 0.8986, 0.6097], ["Si", 0.1366, 0.8923, 0.558], ["Si", 0.8451, 0.1294, 0.7436], ["O", 0.7894, 0.2043, 0.6422], ["O", 0.2706, 0.4608, 0.8333], ["O", 0.6391, 0.1337, 0.4328], ["O", 0.1707, 0.2005, 0.7065], ["Si", 0.8656, 0.3631, 0.4818], ["Si", 0.8331, 0.5235, 0.7246], ["O", 0.9678, 0.6301, 0.5233], ["Al", 0.4214, 0.8659, 0.4895], ["O", 0.4115, 0.5808, 0.5428], ["O", 0.7082, 0.8572, 0.6896], ["Si", 0.8804, 0.36, 0.9412], ["O", 0.338, 0.9632, 0.5188], ["O", 0.1568, 0.4987, 0.6568], ["O", 0.5993, 0.2865, 0.876], ["Si", 0.2565, 0.0789, 0.5238], ["O", 0.1381, 0.7816, 0.5279], ["O", 0.3964, 0.1796, 0.6957], ["Si", 0.3878, 0.4274, 0.9296], ["Al", 0.1377, 0.9117, 0.6367], ["Al", 0.5575, 0.1003, 0.6047], ["O", 0.7661, 0.2728, 0.935], ["O", 0.5561, 0.3979, 0.554], ["Al", 0.6503, 0.9917, 0.699], ["O", 0.1398, 0.0705, 0.8948], ["O", 0.4309, 0.8589, 0.8063], ["O", 0.8921, 0.2472, 0.5741], ["Si", 0.9139, 0.9725, 0.8069], ["O", 0.9183, 0.9441, 0.4506], ["Al", 0.1958, 0.9181, 0.8885], ["O", 0.0776, 0.0401, 0.6574], ["Si", 0.9229, 0.3742, 0.8587], ["O", 0.7099, 0.9863, 0.9641], ["O", 0.5721, 0.7559, 0.7429], ["O", 0.856, 0.4402, 0.9796], ["O", 0.3389, 0.3381, 0.8968], ["O", 0.8027, 0.3871, 0.833], ["O", 0.0274, 0.434, 0.8351], ["Si", 0.6549, 0.7097, 0.4942], ["Si", 0.4404, 0.0489, 0.6825], ["O", 0.3311, 0.7184, 0.4823], ["O", 0.8292, 0.0162, 0.5966], ["O", 0.0172, 0.0432, 0.8277], ["O", 0.2521, 0.2745, 0.6374], ["Si", 0.8353, 0.7424, 0.9049], ["Si", 0.19, 0.6199, 0.9338], ["Si", 0.3369, 0.5844, 0.5021], ["O", 0.1045, 0.6235, 0.972], ["O", 0.416, 0.2788, 0.826], ["O", 0.9985, 0.2852, 0.9511], ["Si", 0.3797, 0.8294, 0.9356], ["Al", 0.139, 0.53, 0.8435], ["O", 0.9756, 0.3596, 0.513], ["O", 0.3626, 0.9299, 0.9685], ["Si", 0.0585, 0.1595, 0.6804], ["O", 0.8858, 0.751, 0.9509], ["O", 0.7062, 0.0901, 0.8929], ["O", 0.5852, 0.6668, 0.6692], ["O", 0.5424, 0.7794, 0.508], ["O", 0.8356, 0.2406, 0.7732], ["O", 0.5236, 0.9809, 0.4686], ["Si", 0.6525, 0.217, 0.914], ["Si", 0.4541, 0.4752, 0.5725], ["O", 0.5537, 0.1946, 0.9475], ["Al", 0.8813, 0.879, 0.5795], ["O", 0.092, 0.664, 0.456], ["O", 0.3368, 0.3901, 0.5788], ["O", 0.7795, 0.0008, 0.8229], ["O", 0.8613, 0.4866, 0.5698], ["O", 0.7529, 0.8029, 0.471], ["O", 0.2999, 0.3952, 0.7057], ["O", 0.0881, 0.7919, 0.7438], ["Si", 0.2551, 0.5262, 0.6898], ["O", 0.4869, 0.7049, 0.8681], ["O", 0.6271, 0.6383, 0.4503], ["Si", 0.3006, 0.33, 0.8484], ["Al", 0.6369, 0.284, 0.5359], ["O", 0.951, 0.2381, 0.8682], ["Si", 0.3381, 0.2555, 0.5943], ["O", 0.3663, 0.5991, 0.6751], ["Si", 0.8317, 0.924, 0.4875], ["O", 0.1339, 0.9027, 0.9378], ["O", 0.1981, 0.5587, 0.5132], ["O", 0.2399, 0.9, 0.5933], ["O", 0.083, 0.6493, 0.8117], ["Al", 0.5681, 0.6464, 0.909], ["O", 0.936, 0.8317, 0.8095], ["O", 0.846, 0.728, 0.5847], ["O", 0.0723, 0.3939, 0.5824], ["O", 0.2502, 0.1622, 0.4847], ["O", 0.3598, 0.8879, 0.8886], ["O", 0.8422, 0.4306, 0.6877], ["O", 0.9621, 0.5514, 0.7417], ["O", 0.7174, 0.6649, 0.9022], ["Si", 0.9495, 0.3735, 0.5603], ["Si", 0.6572, 0.731, 0.7049], ["O", 0.1298, 0.8312, 0.8549], ["O", 0.361, 0.8796, 0.4372], ["O", 0.1979, 0.2365, 0.8419], ["O", 0.1471, 0.5959, 0.8902], ["O", 0.2706, 0.5034, 0.9477], ["O", 0.9345, 0.1786, 0.7068], ["O", 0.8979, 0.4384, 0.9017], ["O", 0.5848, 0.9114, 0.8632], ["Si", 0.2867, 0.2642, 0.6879], ["O", 0.4926, 0.5323, 0.6143], ["Al", 0.074, 0.1593, 0.8545], ["O", 0.4598, 0.215, 0.6117], ["O", 0.4931, 0.5125, 0.9189], ["O", 0.1684, 0.8004, 0.6693], ["Si", 0.7561, 0.3515, 0.7896], ["O", 0.561, 0.1822, 0.5071], ["O", 0.1365, 0.1011, 0.9777], ["O", 0.635, 0.6082, 0.98], ["O", 0.9099, 0.0147, 0.7603], ["O", 0.7448, 0.3452, 0.5057], ["O", 0.3983, 0.3663, 0.9758], ["O", 0.1976, 0.6161, 0.7242], ["O", 0.6733, 0.1771, 0.5771], ["O", 0.7559, 0.4584, 0.7589], ["O", 0.4984, 0.9786, 0.7215], ["O", 0.9389, 0.0469, 0.9406], ["Al", 0.064, 0.6474, 0.7581], ["Si", 0.1996, 0.7728, 0.715], ["Si", 0.4695, 0.8342, 0.8512], ["Si", 0.5519, 0.2503, 0.8312], ["O", 0.7678, 0.6452, 0.7141], ["Si", 0.8056, 0.1561, 0.5973], ["O", 0.7308, 0.6329, 0.5249], ["O", 0.3219, 0.8203, 0.7306], ["O", 0.1278, 0.0169, 0.5347], ["Si", 0.0771, 0.0342, 0.9381], ["Al", 0.124, 0.3781, 0.6289], ["O", 0.8133, 0.8791, 0.8924], ["O", 0.5767, 0.1099, 0.8275], ["Si", 0.4679, 0.6429, 0.6439], ["Si", 0.8513, 0.6222, 0.5528], ["O", 0.4237, 0.755, 0.6201], ["O", 0.0231, 0.2771, 0.6525], ["Si", 0.6652, 0.021, 0.8498], ["O", 0.8791, 0.2579, 0.4492], ["O", 0.5067, 0.7654, 0.9443], ["O", 0.0348, 0.8824, 0.594], ["O", 0.8771, 0.488, 0.4578], ["Si", 0.0965, 0.6589, 0.5064], ["O", 0.7226, 0.1014, 0.7235], ["O", 0.2815, 0.1637, 0.5631], ["O", 0.6203, 0.3136, 0.7954], ["O", 0.5002, 0.9756, 0.5852], ["Al", 0.804, 0.9952, 0.9243], ["Si", 0.6166, 0.0866, 0.4783], ["O", 0.3985, 0.4974, 0.4694], ["Al", 0.4541, 0.8468, 0.7538], ["O", 0.5702, 0.0617, 0.6586], ["Si", 0.0197, 0.7566, 0.8393], ["Al", 0.8724, 0.2949, 0.671], ["O", 0.8935, 0.8888, 0.5278], ["O", 0.9368, 0.6973, 0.8731]]}, "definitions": "The barrier for holes is the channel's valence edge less the insulator's, and that for electrons is the insulator's conduction edge less the channel's. By our own rule, the glass's valence edge passes over one filled level for every 20 anions, which in oxides usually puts it 0.2 to 0.7 eV under the highest, and with nitrogen can put it further. Its conduction edge passes over up to as many empty levels that are spread over fewer than ten atoms.", "run_times": ["r²SCAN and HSE06 on the channel's crystal in our DFT code (8 atoms): 46 s on 16 vCPUs (Intel Xeon).", "melt, quench and vibrations of the glass with PET-MAD, 6 runs (114 atoms): 998 to 3,211 s each on 4 vCPUs (AMD EPYC, Intel Xeon).", "r²SCAN relaxation of the glass in our DFT code, 6 runs (114 atoms): 89 to 119 s each on 16 vCPUs (AMD EPYC).", "levels of the glass in our DFT code, once with HSE06 and twice with dielectric-dependent PBE0, 6 runs (114 atoms): 182 to 553 s each on 16 vCPUs (AMD EPYC).", "melt and quench of the insulator on the channel with PET-MAD, 10 runs (251 atoms): 594 to 1,567 s each on 16 vCPUs (AMD EPYC, Intel Xeon).", "r²SCAN relaxation of the stack in our DFT code, 10 runs (251 atoms): 137 to 491 s each on 16 vCPUs (AMD EPYC, Intel Xeon)."]}